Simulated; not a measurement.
{"formula": "Cs2PuI6", "space_group": "Fm-3m", "property": "effective masses", "method": {"name": "r²SCAN+rVV10 without spin–orbit coupling or phonons, as the bare bands' conductivity masses, averaged over each edge's carriers at 300 K", "program": "The DFT code and BoltzTraP2 26.3.1"}, "notes": ["The distance to the next band is the least at one k-point, among the states within 0.1 eV of the edge.", "The masses are averaged over magnetic domains.", "The moments are held in their order, which a real crystal may have lost at 300 K. Another order, even of nearly the same energy, can halve or double a heavy mass.", "In reality an actinide's 5f bands are much changed by spin–orbit coupling and by correlation, which are left out, so the figures for any edge that is made of them are only a rough guide.", "The remaining notes are on the crystal's structure and ground state.", "A partly filled 5f shell has several states in r²SCAN, and a calculation can end in one that is up to 0.1 eV per atom above the lowest, with another gap and another ranking of the magnetic orders.", "r²SCAN puts the filled 5f levels of plutonium too high and the empty ones too low, so the real gap may be much wider than r²SCAN's, as it was by 1.5 to 2 eV in our tests of three dioxides.", "r²SCAN+rVV10 can choose the wrong magnetic order, or give one to a crystal that really has none."], "caution": "Some of these results are doubtful; see the notes after them.", "structure": {"cell": {"a": 11.77}, "sites": [["Cs", "8c", 0.25, 0.25, 0.25], ["Pu", "4a", 0, 0, 0], ["I", "24e", 0.2533, 0, 0]], "relaxed_in": "r²SCAN+rVV10", "starting_structure": "a calculated one from the Alexandria database"}, "values": {"electron_mass_mₑ": 3.9, "electron_density_of_states_mass_mₑ": 5.7, "effective_density_of_conduction_states_at_300_K_per_cm3": 3.4e+20, "distance_to_the_next_conduction_band_of_its_spin_eV": 0.0, "hole_mass_mₑ": 7.5, "hole_density_of_states_mass_mₑ": 7.3, "effective_density_of_valence_states_at_300_K_per_cm3": 5e+20, "distance_to_the_next_valence_band_of_its_spin_eV": 0.0}, "ground_state": {"method": "r²SCAN+rVV10", "program": "dft", "energy_above_hull_meV_per_atom": 7, "magnetic_order": "antiferromagnetic"}, "notes_on_the_results": {"notes": ["The gap of these bands, 0.60 eV, is well under HSE06's, 1.34, so their edges may be other states than the real ones, or have other shapes.", "The magnetic cell is twice as large as the crystal's primitive cell. That folds the bands, so the next band can be the same one, brought from another wavevector.", "The remaining notes are on the crystal's structure and ground state.", "The crystal lies 7 meV per atom above another structure of this formula, one built by analogy with a form of Cs₂PuCl₆, in space group P-3m1.", "The ground state's moments on plutonium are the spins alone, without the orbital moments that spin–orbit coupling brings. The real moments on plutonium, and their order, may be quite different, or they may vanish.", "In its magnetic order, a distortion strains the crystal by up to 0.8%, which is averaged out in the structure that is given.", "The ground state's band edges weren't searched for again with spin–orbit coupling, so its gap with that may be too wide."], "on_the_method": {"known_error": "We have no test on magnets or on bands as narrow as its electrons' and holes', whose masses depend strongly on the functional, and whose real carriers often hop as small polarons."}}, "run_times": {"this_property": ["r²SCAN+rVV10 single point with band energies, 6 runs (18 atoms, 49 k-points, spin-polarised): from 85 s (bands at 10 k-points) to 11 min (bands at 320 k-points) on 16 vCPUs, summing to 26 min.", "BoltzTraP2, band interpolation and Boltzmann transport (18 atoms, 28 bands, 318 irreducible k-points): 13 s on 4 vCPUs (AMD EPYC).", "Together these used 6.9 vCPU-hours."]}}